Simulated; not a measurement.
{"formula": "La3Ta2N6", "space_group": "I4/mmm", "property": "surface energy and work function", "of": {"face": "(1 0 1)", "termination": "half a plane of La, with N at 0.34 Å, La at 0.72 Å and N at 1.21 Å beneath it as cut"}, "method": {"name": "r²SCAN on a slab", "program": "dft", "known_error": "In our r²SCAN tests, work functions were 0.2 eV too low on average and up to 0.7 (37 faces of 16 crystals), and five elements' mean surface energies within 21% of measurement; compounds' are untested."}, "notes": ["The surface stress is rough: in our test on one face of a metal, it went from 0.8 to 1.9 N/m with the mesh and the thickness.", "The cut leaves half of one plane on each side, and a face that ends in a whole plane can have very different values.", "The cut breaks 23.9 La–N (2.68 to 2.90 Å), 19.1 La–Ta (3.29 to 3.53 Å), 7.2 La–La (3.64 to 4.02 Å) and 4.8 Ta–N (2.06 Å) bonds per nm², for the two new faces together.", "The slab is bare and stoichiometric. A learned potential (PET-OMat) chose its cut and starting positions, from which r²SCAN relaxed it. A reconstruction may have been missed, and no other thickness was tried.", "The values leave out spin–orbit coupling."], "values": {"surface_energy_J_per_m2": 1.55, "work_function_eV": 1.38, "tensile_surface_stress_averaged_over_directions_N_per_m": 1.6, "outer_atoms_move_out_from_slab_middle_A": {"La": -0.16}}, "structure": {"cell": {"a": 4.07, "c": 20.177}, "sites": [["La", "2a", 0, 0, 0], ["La", "4e", 0, 0, 0.1805], ["Ta", "4e", 0, 0, 0.3988], ["N", "4e", 0, 0, 0.3024], ["N", "8g", 0, 0.5, 0.0861]], "relaxed_in": "r²SCAN", "starting_structure": "a measured one from the Crystallography Open Database", "slab": {"atoms": 66, "thickness_A": 12.0, "surface_cell": {"a": 8.14, "b": 10.49, "gamma": 101.2}}}, "ground_state": {"method": "r²SCAN", "program": "dft", "energy_above_hull_meV_per_atom": 0, "magnetic_order": "none"}, "notes_on_the_results": {"notes": ["Another cut of this face gives 1.33 J/m²."]}, "run_times": {"this_property": ["The learned potential PET-OMat, first guess at the structure, which DFT may not use (11 atoms): 10 s on 4 vCPUs (AMD EPYC).", "The learned potential PET-OMat, screening and relaxations of candidate slabs, 3 runs (at most 112 atoms): from 60 s (1 face) to 4.7 min (13 faces) on 16 vCPUs, summing to 7.2 min.", "r²SCAN relaxation in a fixed cell, 4 runs (cell with vacuum): from 34 s (44 atoms, 49 k-points, 6 steps) to 2.7 min (66 atoms, 20 k-points, 10 steps) on 16 vCPUs (AMD EPYC), summing to 5.3 min.", "r²SCAN single point, 8 runs: from 35 s (11 atoms, 1,428 k-points) to 89 s (66 atoms, 42 k-points, cell with vacuum) on 16 vCPUs (AMD EPYC), summing to 7.2 min.", "Together these used 5.3 vCPU-hours.", "These runs were for 4 cuts of its faces together."]}}